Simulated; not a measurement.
{"guest": "O", "face": "δ-Ni₂Si(100)", "about": "O on the face and between the atoms under it. That bears on whether it gathers at the face of a growing film of Ni2Si, or is buried in it. The face was cut from the crystal with a = 5.02, b = 3.71, c = 7.04 Å, with Ni outermost.", "coverage": "5 O atoms in the cell, or 9.6 on each nm². One goes under the face while the others stay on their sites.", "method": "Plane-wave PAW DFT in VASP 6.6.1, with its usual datasets at 450 eV. rev-vdW-DF2 made the structures, from the proposals of the learned potential PET-MAD. RPBE, BEEF-vdW and r²SCAN+rVV10 are single points on those, with all lengths scaled to each one's own lattice. The face is an ideal one, in a small cell with no other defect, and energies are electronic unless they say otherwise. The slab is Ni40Si20, 11.9 Å thick with its lowest 24 atoms held, in a cell of 0.52 nm² by 25.6 Å. Its k-mesh is 3×3 for structures and 4×5 shifted for energies, which are extrapolated from a Gaussian smearing of 0.2 eV, and have a dipole correction. The slab's runs have no spin, and each state was tested for a magnet from one start in rev-vdW-DF2. As the clean slab relaxed, an atom moved by 0.44 Å from the ideal cut. Against rev-vdW-DF2's, lengths are +1.2% in RPBE, +0.7% in BEEF-vdW, -0.9% in r²SCAN+rVV10. A depth is measured from the surface that a ball of radius 4 Å traces as it rolls over the film's nuclei. An atom is on the face where that is negative, shallow down to 2.15 Å, and deep from there to 4.3 Å.", "search": "PET-MAD relaxed 64 layers on the lone atom's sites, and DFT 3 of them. The layer is the lowest whose atoms all stay apart and on the face. The atom that goes under is PET-MAD's most weakly bound, among those whose removal moves no other by over 0.9 Å, if there are any. PET-MAD relaxed 345 starts of that atom, on the face and under it, and found 49 minima that leave the other atoms on their sites. DFT relaxed the lowest few of each zone, and also started in up to three shallow holes where PET-MAD has no minimum. A zone's state is the lowest that ended there. Any structure in which whole planes of the film had slid was set aside, even if lower, since these values are for the unfaulted film. PET-MAD then tried 96 bands between near minima, and 48 pushes of the atom. A top is the highest saddle that DFT converged on the lowest route that was found between two states, and was followed down on both sides. A route may begin at any site on the face whose depth is less than −0.8 Å, since moves along the face are taken to be easier. A lower state or route may exist, and a hop this near the face needn't have the bulk's barrier. Last, as a test, each buried state with a film atom over 0.6 Å off its clean site was shaken at random, by about 0.08 Å an atom, and relaxed again. One such shake can miss an unstable state.", "known_errors": ["Our check against measurements, mostly quoted ones, had only lone atoms in pure metals, with no halogen and only two on a lattice site. It added the interstitials' zero-point energies. For the deepest H's energy against the enthalpy of solution in the bulk, in 14 cases (H), rev-vdW-DF2 was off by a mean 0.11 eV (24% of their mean size), and by 21% in the changes between them, which met our mark. The first figure is 42% in RPBE, 52% in BEEF-vdW and 23% in r²SCAN+rVV10. For the face's state against the deepest, beside the enthalpy of segregation, in 15 cases (C, S, Si and H), rev-vdW-DF2 was off by a mean 0.29 eV (23% of their mean size), and by 56% in the changes between them, which missed our mark. The first figure is 25% in RPBE, 25% in BEEF-vdW and 30% in r²SCAN+rVV10. Those on a lattice site were off by 0.70 eV (50%) and 0.75 eV (79%), against measurements that we had marked beforehand as weak.", "For the barriers against measured ones, most of which are of diffusion in the bulk and were set beside the inner hop's, in 15 cases (C, H, N and O), rev-vdW-DF2 was off by a mean 0.24 eV (18% of their mean size), and by 34% in the changes between them, which missed our mark. The first figure is 17% in RPBE, 19% in BEEF-vdW and 19% in r²SCAN+rVV10.", "In random samples, the differences between a case's states and tops moved by a mean 0.01 eV (1% of their mean size) and at most 0.10 eV, in 174 cases, with two more k-points each way in rev-vdW-DF2. Lone atoms' formation energies then moved by a mean 0.01 eV (1% of their mean size) and at most 0.14 eV, in 171 cases. The Bader charges' grid wasn't tested.", "Our DFT code, a second code with its own datasets, differed on the energies between states and tops by a mean 0.02 eV (1% of their mean size) and at most 0.14 eV, in 122 cases, and in r²SCAN+rVV10 by a mean 0.02 eV (1% of their mean size) and at most 0.15 eV, in 122 cases. It didn't repeat the formation energies.", "On lattice sites, a larger slab moved those differences in rev-vdW-DF2 by a mean 0.11 eV (13% of their mean size) and at most 0.53 eV, in 18 cases, and the formation energies by a mean 0.09 eV (5% of their mean size) and at most 0.59 eV, in 20 cases.", "Between the atoms, a larger slab moved those differences in rev-vdW-DF2 by a mean 0.08 eV (4% of their mean size) and at most 0.37 eV, in 9 cases, and the formation energies by a mean 0.05 eV (4% of their mean size) and at most 0.20 eV, in 9 cases.", "With three times the starts, on the same potential, 1 of 119 states and 1 of 15 tops were new or over 0.05 eV lower."], "states": {"on the face": {"mean_formation_energy_eV": {"from": "H2O less H2, in the gas", "rev-vdW-DF2": 0.11, "RPBE": 0.45, "BEEF-vdW": 0.2, "r²SCAN+rVV10": 0.07, "range": "0.38 eV, 183% of their mean size", "signs": "agree"}, "in_rev-vdW-DF2": {"depth_Å": -1.42, "height_over_the_clean_face's_outermost_atoms_Å": 0.71, "nearest_neighbours_Å": {"Si": [1.61], "Ni": [1.86]}, "nearest_other_guest_Å": 2.62, "bader_charge_e": -1.23, "largest_move_of_a_film_atom_Å": 0.57, "strain_energy_of_the_film_without_its_guests_on_the_structures_mesh_eV": 1.53, "wavenumbers_cm-1": "164 491 770", "it_and_its_neighbours_Å": "O 0.00 0.00 0.71; Si 0.74 0.98 -0.33; Ni -1.30 -0.24 -0.60; O 1.01 2.42 0.47; O -3.36 1.71 0.65; O -1.75 -1.93 0.46; O 2.67 -1.29 0.53"}}, "shallow": {"energy_over_that_on_the_face_eV": {"rev-vdW-DF2": 0.62, "RPBE": 0.84, "BEEF-vdW": 0.74, "r²SCAN+rVV10": 0.52, "range": "0.32 eV, 47% of their mean size", "signs": "agree"}, "in_rev-vdW-DF2": {"depth_Å": 0.42, "height_over_the_clean_face's_outermost_atoms_Å": -0.54, "nearest_neighbours_Å": {"Si": [1.73], "Ni": [1.87, 1.92, 2.14]}, "nearest_other_guest_Å": 2.43, "bader_charge_e": -1.23, "largest_move_of_a_film_atom_Å": 1.02, "strain_energy_of_the_film_without_its_guests_on_the_structures_mesh_eV": 3.25, "wavenumbers_cm-1": "261 472 651", "it_and_its_neighbours_Å": "O 0.00 0.00 -0.54; Si 1.45 -0.31 0.34; Ni -1.02 -1.38 -1.31; Ni -0.59 1.30 0.73; Ni -0.33 1.18 -2.30; O -0.75 -2.47 0.48; O -0.73 3.21 1.06; O 1.27 1.09 1.23; O -2.42 0.88 0.47"}}, "deep": {"energy_over_that_on_the_face_eV": {"rev-vdW-DF2": 1.67, "RPBE": 1.84, "BEEF-vdW": 1.83, "r²SCAN+rVV10": 1.96, "range": "0.29 eV, 16% of their mean size", "signs": "agree"}, "in_rev-vdW-DF2": {"depth_Å": 3.71, "height_over_the_clean_face's_outermost_atoms_Å": -4.59, "nearest_neighbours_Å": {"Si": [1.77, 1.77], "Ni": [2.06, 2.1, 2.11]}, "nearest_other_guest_Å": 5.51, "bader_charge_e": -1.53, "largest_move_of_a_film_atom_Å": 0.44, "strain_energy_of_the_film_without_its_guests_on_the_structures_mesh_eV": 2.71, "wavenumbers_cm-1": "197 322 559", "it_and_its_neighbours_Å": "O 0.00 0.00 -4.59; Si -1.26 0.43 -5.74; Si 1.11 -0.43 -3.27; Ni 0.95 1.82 -4.75; Ni -1.09 -1.77 -4.31; Ni 0.85 -0.67 -6.40; O -1.08 1.62 0.74; O 2.50 1.24 0.84; O -3.65 -2.10 0.68; O 0.70 -1.74 0.60"}}}, "barriers": {"rates": "By transition-state theory for one atom, at kT/h over the highest in free energy of the top and the two states, with no tunnelling or count of equivalent paths. Only that atom vibrates, harmonically and as in rev-vdW-DF2, with modes under 50 cm⁻¹ raised to that. At a top it has the two modes across its own motion.", "°C": [200, 300, 400], "from the face to the shallow state": {"route": "PET-MAD's route has 7 saddles, of which DFT tried the highest 4.", "methods_in_which_the_top_lies_under_a_state_so_that_the_barrier_is_only_the_rise": ["RPBE", "BEEF-vdW"], "inward": {"barrier_eV": {"rev-vdW-DF2": 0.62, "RPBE": 0.84, "BEEF-vdW": 0.74, "r²SCAN+rVV10": 0.56, "range": "0.28 eV, 41% of their mean size"}, "rev-vdW-DF2_zero_point_change_to_the_top_eV": -0.03, "rev-vdW-DF2_prefactor_at_300_°C_per_s": "5.5e+12", "log10_rate_constant_per_s": {"rev-vdW-DF2": [6.3, 7.5, 8.4], "RPBE": [4.0, 5.6, 6.8], "BEEF-vdW": [5.0, 6.5, 7.5], "r²SCAN+rVV10": [7.0, 8.1, 8.8], "range": [3.0, 2.5, 2.0]}}, "outward": {"no_single_barrier_or_rate": "In rev-vdW-DF2 on the structures' mesh, the route passes a minimum 0.42 eV under this state, at a depth of -0.4 Å, from which it has to climb 0.42 eV. That minimum would hold the atom, and the top's height wouldn't give the time that this way takes.", "top_over_this_state_eV": {"rev-vdW-DF2": -0.03, "RPBE": -0.2, "BEEF-vdW": -0.16, "r²SCAN+rVV10": 0.04, "range": "0.24 eV, 223% of their mean size"}}, "top_in_rev-vdW-DF2": {"depth_Å": -0.39, "height_over_the_clean_face's_outermost_atoms_Å": 0.36, "nearest_neighbours_Å": {"Si": [1.7], "Ni": [2.0, 2.01, 2.05]}, "nearest_other_guest_Å": 2.49, "bader_charge_e": -1.24, "largest_move_of_a_film_atom_Å": 1.09, "strain_energy_of_the_film_without_its_guests_on_the_structures_mesh_eV": 3.01, "wavenumbers_cm-1": "328 615", "it_and_its_neighbours_Å": "O 0.00 0.00 0.36; Si 1.52 0.75 0.18; Ni -0.97 -0.56 -1.30; Ni -0.70 1.85 0.67; Ni 0.66 -1.94 0.37; O -1.03 -2.48 0.90; O 2.50 -2.18 0.63; O 1.13 2.10 1.08; O -2.53 1.52 0.46"}, "minima_on_its_two_sides_in_rev-vdW-DF2": {"outer": {"is": "with a further guest on another site", "depth_Å": -0.71, "eV_against_the_top_on_the_structures_mesh": -0.32}, "inner": {"is": "with a further guest on another site", "depth_Å": -0.39, "eV_against_the_top_on_the_structures_mesh": -0.42}}}, "from the shallow state to the deep state": "Unknown, which doesn't show that it's high. The search with the potential found no route."}, "doubts": ["Some of these results are doubtful; see the notes after them."], "notes_on_the_results": {"doubts": ["The clean slab may be a magnet, as its test with spin gave no usable energy.", "The state on the face isn't the lowest that was found. A structure with a further guest on another site lies 0.83 eV lower, in rev-vdW-DF2 on the structures' mesh, and such structures weren't sought for themselves.", "The shallow state has one of the film's atoms 1.5 Å off its site, so its energy includes that rearrangement.", "The shallow state isn't the lowest that was found. A structure with one of the film's atoms moved by over 1.5 Å lies 0.31 eV lower, in rev-vdW-DF2 on the structures' mesh, and such structures weren't sought for themselves.", "The deep state isn't the lowest that was found. A structure with a further guest on another site lies 0.12 eV lower, in rev-vdW-DF2 on the structures' mesh, and such structures weren't sought for themselves.", "The top before the shallow state is 0.03 eV lower with spin in rev-vdW-DF2, with a moment of 0.2 μB. Every method's energy includes that gain, and the structure wasn't relaxed with it."]}, "run_times": ["rev-vdW-DF2 single points on a crystal at several volumes in VASP (12 atoms): 1,033 s on 16 vCPUs (AMD EPYC).", "RPBE single points on a crystal at several volumes in VASP (12 atoms): 621 s on 16 vCPUs (AMD EPYC).", "BEEF-vdW single points on a crystal at several volumes in VASP (12 atoms): 1,097 s on 16 vCPUs (AMD EPYC).", "r²SCAN+rVV10 single points on a crystal at several volumes in VASP (12 atoms): 1,146 s on 16 vCPUs (AMD EPYC).", "a search with the learned potential PET-MAD, 8 runs (60 to 65 atoms): 30 to 7,767 s each on 16 vCPUs (AMD EPYC, Intel Xeon).", "rev-vdW-DF2 relaxation of a slab in VASP, with the learned potential PET-MAD choosing the steps, 21 runs (60 to 65 atoms): 373 to 3,350 s each on 16 vCPUs (AMD EPYC, Intel Xeon).", "rev-vdW-DF2 single point on a slab in VASP, with Bader's charges by critic2, 7 runs (60 to 65 atoms): 460 to 969 s each on 16 vCPUs (AMD EPYC).", "RPBE, BEEF-vdW and r²SCAN+rVV10 single points on a slab in VASP, 5 runs (60 to 65 atoms): 3,126 to 4,608 s each on 16 vCPUs (AMD EPYC, Intel Xeon).", "rev-vdW-DF2 test for spin in VASP (60 atoms): 5,848 s on 16 vCPUs (AMD EPYC).", "rev-vdW-DF2 test for spin, force constants of a guest, and single point without it in VASP, 4 runs (65 atoms): 1,811 to 5,577 s each on 16 vCPUs (AMD EPYC, Intel Xeon).", "rev-vdW-DF2 search for a saddle in VASP, with the learned potential PET-MAD choosing the steps, 4 runs (65 atoms): 1,378 to 2,437 s each on 16 vCPUs (AMD EPYC, Intel Xeon).", "rev-vdW-DF2 band between two minima in VASP, with the learned potential PET-MAD choosing the steps, 2 runs (65 atoms): 4,592 to 7,652 s each on 32 vCPUs (AMD EPYC).", "rev-vdW-DF2 relaxations from a saddle's two sides in VASP, with the learned potential PET-MAD choosing the steps (65 atoms): 2,734 s on 16 vCPUs (AMD EPYC).", "rev-vdW-DF2 relaxation of a molecule, and its single points in four functionals, in VASP, 2 runs (2 to 3 atoms): 132 to 209 s each on 16 vCPUs (AMD EPYC)."]}